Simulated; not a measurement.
{"formula": "CrP", "space_group": "P-6m2", "property": "orbital make-up of the electronic states", "method": {"name": "r²SCAN, with Löwdin's projections of the states", "program": "our DFT code", "known_error": "In our tests on 61 crystals, our DFT code and VASP agreed within 0.05 eV on a centre and 1 point on a share nine times in ten, but another choice of orbitals often changes a share by 10 to 60% of itself, and typically moves a centre by 0.1 eV, or by 0.3 for an early metal's d and 0.7 for a metal's p."}, "notes": ["Our DFT code projects the states on free atoms' orbitals, made orthogonal by Löwdin's method, and our own script averages over energy, so counts and shares are approximate.", "A shell's centre is the mean energy of the middle 80% of its filled states, over all its element's atoms, and its marks are the means around their 10% and 90% points. Its count includes its share of the bonds, so a formally empty shell has one too.", "Energies are from the Fermi level, and states are counted down to −17 eV. A shell may have gaps between its marks, so its centre is a mean and needn't be a level. Weight in a distant band can pull a mark far out, and the centre too.", "Densities of states are of both spins, and are converged to about 5%, except beside narrow peaks and in dips. Those at the Fermi level are averaged over about 0.1 eV, so beside a steep edge they take in its tail.", "The rest of the states lies in shells that aren't named, such as most elements' outer s, or in no orbital, as between the atoms. Most metals' empty p shells aren't projected on, so their neighbours' counts and shares take in part of that weight.", "The remaining notes are on the crystal's structure and ground state.", "r²SCAN puts the magnetic metals Cr, Fe and Co too low in energy beside many of their compounds, so one that has been made can seem unstable, most of all where that element is among its competing phases."], "caution": "The crystal's structure or ground state is in some doubt; see the notes after the results.", "structure": {"cell": {"a": 3.063, "c": 2.976}, "sites": [["Cr", "1a", 0, 0, 0], ["P", "1d", "1/3", "2/3", 0.5]], "relaxed_in": "r²SCAN", "starting_structure": "a calculated one from the Open Quantum Materials Database"}, "values": {"filled_shells": {"Cr 3d": {"electrons_per_atom": 5.5, "centre_eV": -2.5, "lower_mark_eV": -6.8, "upper_mark_eV": -0.5}, "P 3p": {"electrons_per_atom": 3.4, "centre_eV": -4.81, "lower_mark_eV": -7.7, "upper_mark_eV": -2.3}}, "states_at_the_fermi_level_per_eV_per_atom": 0.47, "mean_states_per_eV_per_atom_in_ranges_from_the_fermi_level": {"−1.5 to 0 eV": 0.73, "−0.3 to 0 eV": 0.64, "0 to 0.3 eV": 0.42, "0 to 1.5 eV": 0.83}, "shares_at_the_fermi_level_percent": {"Cr 3d": 89, "P 3p": 8, "the rest": 3}, "states_at_the_fermi_level_per_eV_per_atom_of_its_element": {"Cr 3d": 0.83, "P 3p": 0.078}}, "ground_state": {"method": "r²SCAN", "program": "our DFT code", "energy_above_hull_meV_per_atom": 180, "magnetic_order": "none"}, "notes_on_the_results": {"notes": ["Within 1.5 eV of the Fermi level the density of states, per eV and atom and averaged over about 0.1 eV, is highest (2.22) at +1.35 eV. Within 1.5 eV of the Fermi level it is lowest (0.29) at −0.75 eV.", "The remaining notes are on the crystal's structure and ground state.", "The crystal lies 180 meV per atom above another structure of this formula, one from the Materials Project in space group Pnma."]}, "run_times": {"this_property": ["Our DFT code, r²SCAN single point with density of states (2 atoms, 2,028 k-points, 13,750-point k-mesh for the density of states): 14 s on 4 vCPUs (Intel Xeon)."]}}